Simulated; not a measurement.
{"formula": "SrThAs2", "space_group": "R-3m", "property": "electric field gradients and quadrupole couplings", "method": {"name": "r²SCAN+rVV10", "program": "dft", "known_error": "In our tests on 74 crystals, 83 quadrupole couplings of various elements lay typically 10% from the measured ones, and within 25% four times in five, though small ones can be far off."}, "notes": ["The gradients are for atoms at rest. Vzz is the tensor's principal value of largest size. A coupling is the size of eQVzz/h, for the isotope's tabulated quadrupole moment Q (Stone, IAEA, INDC(NDS)-0833, 2021).", "Spin–orbit coupling is left out, which can move the gradients at and beside Th. In our tests it moved some heavy elements' by next to nothing, and Bi's in Bi₂Se₃ by over half.", "We haven't compared a gradient at Th with measurement, so the known error doesn't cover it.", "The remaining notes are on the crystal's structure and ground state.", "With spin–orbit coupling a gap in r²SCAN+rVV10 is usually too narrow, so it needn't be nearer the real one than the gap without."], "caution": "The crystal's structure or ground state is in some doubt; see the notes after the results.", "structure": {"cell": {"a": 4.347, "c": 21.483}, "sites": [["Sr", "3a", 0, 0, 0], ["Th", "3b", 0, 0, 0.5], ["As", "6c", 0, 0, 0.2425]], "relaxed_in": "r²SCAN+rVV10", "starting_structure": "a calculated one from the Alexandria database"}, "values": {"sites": {"Sr": {"Vzz_1e21_V_per_m2": -1.44, "asymmetry": 0.0, "isotope": "87Sr", "quadrupole_coupling_size_MHz": 10.6, "highest_NQR_line_MHz": 1.77}, "Th": {"Vzz_1e21_V_per_m2": 6.28, "asymmetry": 0.0, "isotope": "229Th", "quadrupole_coupling_size_MHz": 472, "highest_NQR_line_MHz": 142}, "As": {"Vzz_1e21_V_per_m2": 1.11, "asymmetry": 0.0, "Vzz_axis": "along c", "isotope": "75As", "quadrupole_coupling_size_MHz": 8.34, "highest_NQR_line_MHz": 4.17}}}, "ground_state": {"method": "r²SCAN+rVV10", "program": "dft", "energy_above_hull_meV_per_atom": 0, "magnetic_order": "none"}, "notes_on_the_results": {"notes": ["By Löwdin's projections, As's p orbital along the axis of Vzz holds 1.32 electrons, and the two across it 1.32 each on average. These counts move charge from anions to cations, so they compare only between sites with like neighbours, and to about 0.03 electron. In our tests an imbalance of under 0.2 electron followed the gradient poorly.", "The remaining notes are on the crystal's structure and ground state.", "At its size, the gap in r²SCAN+rVV10 is typically 20 to 40% too narrow, by our tests, and can be under half the real one."]}, "run_times": {"this_property": ["r²SCAN+rVV10 single point with electric field gradients (4 atoms, 392 k-points): 10 s on 4 vCPUs (AMD EPYC).", "r²SCAN+rVV10 single point (4 atoms, 392 k-points): 11 s on 4 vCPUs (AMD EPYC).", "Together these used 84 vCPU-seconds."]}}